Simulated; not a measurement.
{"property": "migration barrier of a dopant or an impurity", "host": "CoSi2", "host_structure": "fluorite-type", "guest": "Ge", "defect": "Ge on a site of Si, paired with a vacancy of Si", "definition": "The highest point of the lowest path that was found on which the guest can travel without end in at least one direction, counted from the defect's lowest form (a form is a relaxed local minimum). As for diffusion in equilibrium, the path needn't pass through that form, though a guest that starts there has to get out of it first. Only paths on which the vacancy stays within 3.8 Å of the guest's site count, so the path has any way that the vacancy needs round the guest as well as their exchange. At most one host atom may be on a site of another element, and it has to stay near the guest. It leaves out the energy to form the vacancy.", "method": "Plane-wave PAW DFT in our DFT code, on the host's r²SCAN lattice, with the supercell fixed and all atoms free. Forms were relaxed from many starts and joined by climbing-image elastic bands, in r²SCAN at 420 eV, in 96 sites with 2×2×2 k-points. In all it took 21 relaxations and 25 bands in r²SCAN. r²SCAN's barrier is from single points on the deciding structures, at 520 eV with 5×5×5 k-points. It has no spin polarisation. There is no zero-point, thermal, spin–orbit or added dispersion term.", "known_errors": "r²SCAN missed 10 measured activation energies of solutes in Cu and Al by 0.23 eV on average (at worst 0.56 too low). No other host was checked. The search can miss a lower form or path. A second one, with other random starts and twice the effort, moved 3 of 97 barriers by over 0.1 eV. VASP, on the same structures, came within 0.02 eV of 18 r²SCAN barriers of closed-shell defects in hosts with a gap, on average, and 0.11 at worst.", "migration_barrier_eV": {"r2SCAN": 1.91}, "r2SCAN_barrier_is_for_travel": "in all three dimensions", "highest_hop_in_which_the_guest_moves": {"top_over_the_lowest_form_eV": {"r2SCAN": 1.53}, "top_over_its_own_lower_end_in_r2SCAN_as_relaxed_eV": 1.49}, "directions": {"about": "These are r²SCAN's as relaxed, and those by extent count from form A. Directions and planes are in the conventional cell, and stand for their equivalents, which together may span more dimensions than one path does. All but the lowest had a lighter search, and so are upper bounds.", "r2SCAN_barriers_by_extent_of_travel_eV": {"in all three dimensions": 1.83}}, "path": {"about": "Structures and energies here are r²SCAN's as relaxed, before the final single points, and energies count from form A. A letter stands for all of a form's copies by symmetry, and a hop may be taken either way. Up to five of the lowest forms are listed, with those on the path. Other atoms than those named may lie well off their sites.", "forms": {"A": {"r2SCAN_energy_eV": 0.0, "is": "Ge on a site of Si, with a site of Si empty 2.7 Å from its own. Nearest to the guest are 4 Co at 2.31 to 2.34 Å and 5 Si at 2.66 to 2.67 Å."}, "B": {"r2SCAN_energy_eV": 0.01, "is": "Ge on a site of Si, with a site of Si empty 3.8 Å from its own. Nearest to the guest are 4 Co at 2.34 to 2.52 Å and 6 Si at 2.63 to 2.75 Å."}, "C": {"r2SCAN_energy_eV": 0.05, "is": "Ge on a site of Si, with a site of Si empty 3.8 Å from its own. Nearest to the guest are 4 Co at 2.34 to 2.39 Å and 6 Si at 2.62 to 2.71 Å."}, "D": {"r2SCAN_energy_eV": 0.39, "is": "Ge on a site of Si, with a site of Si empty 2.7 Å from its own. Nearest to the guest are 4 Co at 2.31 to 2.44 Å and 4 Si at 2.55 to 2.80 Å."}, "E": {"r2SCAN_energy_eV": 0.54, "is": "Ge on a site of Si, with a site of Co empty 2.3 Å from its own, and a host atom on another element's site. Nearest to the guest are 4 Co at 2.35 to 2.43 Å, 2 Si at 2.59 Å and 3 Si at 2.84 to 2.89 Å."}}, "hops": [{"hop": 1, "between": ["C", "A"], "largest_moves": "Si by 2.8 Å", "r2SCAN_energies_along_it_eV": [0.05, 0.3, 0.93, 1.57, 1.83, 1.56, 0.9, 0.26, 0.0], "is_the_highest": true}, {"hop": 2, "between": ["A", "A"], "largest_moves": "Ge by 2.7 Å", "r2SCAN_energies_along_it_eV": [0.0, 0.28, 1.07, 1.49, 1.2, 0.64, 0.19, 0.0]}], "a_sequence_of_hops_that_repeats": [1, 1, 2], "at_the_highest_saddle": "Nearest to the guest are 4 Co at 2.34 to 2.36 Å and 5 Si at 2.64 to 2.70 Å."}, "r2SCAN_as_relaxed_by_sites_in_the_supercell_eV": {"96": 1.83}, "structures": {"about": "The cells are the host's r²SCAN ones. The atoms are those within 4.5 Å of the guest, in Å from it, as r²SCAN relaxed them. The saddle needn't lie beside the lowest form.", "space_group": "Fm-3m (225)", "conventional_cell_ang": [[5.315, 0.0, 0.0], [0.0, 5.315, 0.0], [0.0, 0.0, 5.315]], "supercell_ang": [[0.0, -10.63, 0.0], [-10.63, 0.0, 0.0], [0.0, 0.0, -10.63]], "lowest_form": ["Ge 0.00 0.00 0.00", "Co -1.27 1.27 1.45", "Co 1.27 -1.27 1.45", "Co 1.35 1.35 -1.34", "Co -1.35 -1.35 -1.34", "Si 0.00 0.00 -2.66", "Si -0.01 -2.67 0.02", "Si 2.67 0.01 0.02", "Si 0.01 2.67 0.02", "Si -2.67 -0.01 0.02", "Si 2.61 -2.61 0.06", "Si -2.61 2.61 0.06", "Si 2.66 0.00 -2.65", "Si 0.00 -2.66 -2.65", "Si 0.00 2.66 -2.65", "Si -2.66 0.00 -2.65", "Si 2.67 2.67 0.00", "Si -2.67 -2.67 0.00", "Si 0.00 2.72 2.66", "Si -2.72 0.00 2.67", "Si 0.00 -2.72 2.67", "Si 2.72 0.00 2.67", "Co 1.22 1.22 3.88", "Co -1.22 -1.22 3.88", "Co 3.97 -1.33 -1.31", "Co 1.33 -3.97 -1.31", "Co -1.33 3.97 -1.31", "Co -3.97 1.33 -1.31", "Co 1.33 -1.33 -3.97", "Co -1.33 1.33 -3.97", "Co -1.34 -4.00 1.33", "Co 4.00 1.34 1.33", "Co -4.00 -1.34 1.33", "Co 1.34 4.00 1.33"], "highest_saddle": ["Ge 0.00 0.00 0.00", "Co -1.40 1.20 1.44", "Co 1.30 1.45 -1.30", "Co -1.32 -1.38 -1.39", "Co 1.40 -1.35 1.34", "Si 0.04 -2.64 -0.02", "Si -2.65 -0.09 -0.01", "Si 0.02 0.02 -2.68", "Si 2.69 0.02 0.00", "Si 0.05 -0.06 2.70", "Si -1.30 3.02 0.38", "Si 2.65 0.06 -2.62", "Si -2.62 0.02 -2.66", "Si -2.65 -2.65 -0.02", "Si 0.03 -2.66 2.65", "Si -0.02 2.59 2.72", "Si 0.04 -2.65 -2.69", "Si 2.71 -0.02 2.66", "Si 2.73 2.65 -0.02", "Si 2.72 -2.67 -0.01", "Si 0.02 2.66 -2.76", "Si -2.72 -0.09 2.73", "Co 1.07 3.82 1.12", "Co -3.85 1.43 -1.23", "Co -1.30 -3.94 1.31", "Co 1.37 1.32 3.98", "Co 1.38 -1.31 -3.98", "Co 1.38 -3.96 -1.36", "Co -1.31 -1.36 4.00", "Co 4.02 -1.27 -1.33", "Co -4.01 -1.37 1.33", "Co -1.30 1.30 -4.05", "Co 4.02 1.34 1.34", "Co -1.25 4.05 -1.47"]}, "warnings_in_any_run_including_those_set_aside": {"cutoff_below_recommended": "The cutoff of 420 eV is below the recommended 500 eV.", "neb_end_point": "The first end point is at least 0.498 eV higher than another geometry on the same side of the energy maximum, so the barrier from this end point is underestimated."}, "run_times": ["a stretch of the search, which is many r²SCAN relaxations and elastic bands, in our DFT code, 3 runs (95 atoms): 2,472 to 6,500 s each on 16 vCPUs (AMD EPYC).", "r²SCAN single point, at the higher cutoff and on the finer mesh, in our DFT code, 5 runs (95 atoms): 253 to 302 s each on 16 vCPUs (AMD EPYC)."]}